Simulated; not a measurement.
{"formula": "Pd9Ga2Sb", "space_group": "P4/mmm", "property": "Mössbauer parameters", "of": {"nucleus": "121Sb"}, "method": {"name": "r²SCAN", "program": "dft", "known_error": "In our tests its isomer shifts missed 16 measured ones by 0.5 mm/s on average, and its quadrupole couplings missed 83 measured ones of various elements, three of them Sb's, by 10% in the median."}, "notes": ["The parameters are for atoms at rest. Velocities are for the γ ray of 37.13 keV. The coupling is eQVzz, for the ground level's tabulated quadrupole moment Q of −543 mb (Stone, IAEA, INDC(NDS)-0833, 2021).", "The isomer shift is against InSb, from the density at the nucleus by a straight line that is fitted to the measured shifts of 16 sites. In our tests that line put InSb itself at +0.47 mm/s, and not at zero. How well it ranks similar crystals hasn't been tested.", "Spin–orbit coupling is left out, which can move the gradients at and beside Sb. In our tests it moved some heavy elements' by next to nothing, and Bi's in Bi₂Se₃ by over half."], "structure": {"cell": {"a": 3.94, "c": 11.726}, "sites": [["Pd", "1a", 0, 0, 0], ["Pd", "2e", 0, 0.5, 0.5], ["Pd", "2g", 0, 0, 0.3364], ["Pd", "4i", 0, 0.5, 0.1738], ["Ga", "2h", 0.5, 0.5, 0.3411], ["Sb", "1c", 0.5, 0.5, 0]], "relaxed_in": "r²SCAN", "starting_structure": "a calculated one from the Alexandria database"}, "values": {"sites": {"Sb": {"isomer_shift_mm_per_s": 0.29, "quadrupole_coupling_mm_per_s": -1.1, "Vzz_1e21_V_per_m2": 2.52, "asymmetry": 0, "Vzz_axis": "along c"}}}, "ground_state": {"method": "r²SCAN", "program": "dft", "energy_above_hull_meV_per_atom": 43, "magnetic_order": "none"}, "notes_on_the_results": {"notes": ["By Löwdin's projections, Sb's valence shell holds 1.62 s and 3.05 p electrons, of which the p orbital along the axis of Vzz holds 1.00 electrons, and the two across it 1.03 each on average. These counts move charge from anions to cations, so they compare only between sites with like neighbours, and to about 0.03 electron. In our tests an imbalance of under 0.2 electron followed the gradient poorly. In a few test crystals an s electron was worth about −19 mm/s of shift, and a p electron +1."]}, "run_times": {"this_property": ["r²SCAN single point with electric field gradients (12 atoms, 1,014 k-points): 19 s on 16 vCPUs (Intel Xeon).", "r²SCAN single point with electric field gradients (12 atoms, 486 k-points): 40 s on 4 vCPUs (Intel Xeon).", "r²SCAN single point (12 atoms, 486 k-points): 63 s on 4 vCPUs (Intel Xeon).", "Together these used 12 vCPU-minutes."]}}